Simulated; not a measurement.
{"formula": "CoP2", "space_group": "P2_1/c", "property": "relaxed structure and ground state", "method": {"name": "vdW-DF2", "program": "VASP 6.6.1", "in_general": "The crystal is relaxed with density functional theory in VASP, a plane-wave PAW code, using vdW-DF2, a nonlocal van der Waals functional, with spin. DFT starts from a learned potential's guess (PET-MAD or PET-OMat) where that lies near the starting structure, and from the starting structure too where the guess goes far. A few collinear magnetic orders are tried wherever a moment survives, and the relaxation keeps the starting symmetry unless such an order lowers it. All this is at 0 K, for perfectly ordered crystals, without zero-point energy, spin–orbit coupling or a Hubbard U. VASP gives the energies, forces and stresses, and our own optimiser moves the atoms and the cell, with the stress corrected for the finite cutoff."}, "structure": {"cell": {"a": 5.734, "b": 5.724, "c": 5.784, "beta": 113.41}, "sites": [["Co", "4e", 0.2284, 0.0024, 0.2156], ["P", "4e", 0.1614, 0.1257, 0.822], ["P", "4e", 0.3423, 0.6238, 0.1378]], "relaxed_in": "vdW-DF2", "starting_structure": "a measured one from the Crystallography Open Database", "before_relaxation": {"space_group": "P2_1/c", "cell": {"a": 5.551, "b": 5.549, "c": 5.614, "beta": 114.71}, "sites": [["Co", "4e", 0.2292, 0.0012, 0.2141], ["P", "4e", 0.1617, 0.1279, 0.818], ["P", "4e", 0.341, 0.6267, 0.1352]]}}, "values": {"volume_Å3_per_atom": 14.52, "density_g_per_cm3": 4.61, "formation_energy_eV_per_atom": -0.352, "band_gap_eV": 0.33, "least_direct_gap_eV": 0.41, "magnetic_order": "none"}, "measured": ["Measured at an unlisted temperature: a = 5.551 Å, b = 5.549 Å, c = 5.614 Å and β = 114.71° (Jeitschko et al., Journal of Solid State Chemistry 52, 320, 1984; COD 1536136). The relaxed volume is 10.9% larger. In the measured cell, the relaxed fractional coordinates put every atom within 0.03 Å of its measured place."], "notes_on_the_results": {"notes": ["Relaxed CoP₂: space group P2_1/c, 12 atoms in the primitive cell, 14.52 Å³ per atom, 4.61 g/cm³", "Neighbours: Co has 6 P at 2.27 to 2.38 Å and 1 Co at 2.81 Å [CoP₆ octahedron, angles 82 to 104°]. P1 has 1 P at 2.26 Å and 3 Co (1 at 2.27, 1 at 2.28 and 1 at 2.29 Å). P2 has 1 P at 2.26 Å and 3 Co (1 at 2.36, 1 at 2.37 and 1 at 2.38 Å).", "Formation energy: −0.352 eV per atom, from ferromagnetic hcp Co (space group P6_3/mmc) and black P (space group Cmce; measured enthalpies start from red P or else from white P, which lies higher).", "Magnetism: no moments survive from a start with parallel spins.", "Band gap (vdW-DF2): 0.33 eV, indirect, from the zone-boundary point k = (0.5, 0, 0) to a point near k = (0.07, 0.01, 0.14). The least direct gap is 0.41 eV, at the zone-boundary point k = (0.5, 0, 0). Here k is in the reciprocal axes of the conventional cell."]}, "run_times": {"this_calculation": ["The learned potential PET-OMat, first guess at the structure, which DFT may not use (12 atoms): 7 s on 4 vCPUs (Intel Xeon).", "VASP, vdW-DF2 single point, 3 runs (12 atoms): from 75 s (36 k-points, spin-polarised, light settings) to 2.4 min (128 k-points) on 16 vCPUs, summing to 5.5 min.", "The learned potential PET-OMat, finite-difference Hessian to precondition DFT's relaxation (12 atoms): 10 s on 4 vCPUs (Intel Xeon).", "VASP, vdW-DF2 relaxation (12 atoms, 60 k-points, 4 steps): 4.0 min on 16 vCPUs (AMD EPYC).", "VASP, vdW-DF2 single point with band energies (12 atoms, 120 k-points, bands at 329 k-points): 5.7 min on 16 vCPUs (AMD EPYC).", "Together these used 4.1 vCPU-hours."]}}